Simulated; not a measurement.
{"formula": "Na3TlPa2Te6", "space_group": "C2/m", "property": "relaxed structure and formation energy", "method": {"name": "r²SCAN+rVV10", "program": "dft", "known_error": "On compounds of Pa to Cm in our tests, with or without rVV10, it missed over 50 measured formation enthalpies by 0.07 to 0.08 eV per atom and 147 volumes by 2.2% on average. Its competing phases and elements may have used any of our builds. Put on one zero, their energies agreed within 0.13 meV per atom in nine of ten, but about one magnetic run in fifty ended in another state."}, "notes": ["A learned potential took the relaxation's first steps, and DFT finished it. No distortion of lower symmetry was looked for, except any that an order of spins or orbitals brings, so the crystal may be unstable against one.", "The values with spin–orbit coupling rest on a further run, with no atom moved and the spins started along c. All the others leave it out. With Pa to Cm we haven't tested the coupling's effect on the formation energy against measurement, and it can differ much between functionals and between programs.", "The hull is built from a list of measured and predicted phases of these elements, in the same method. Most of those were relaxed by a learned potential and then loosely by DFT, which in a few left the potential's cell as it was.", "In our tests the cohesive energies of Th to Cm missed by up to 1 eV per atom.", "Without spin–orbit coupling, which lowers free atoms of Tl, Pb, Bi and Po, the cohesive energy is too high.", "A label such as Na1 counts that element's sites, in the structure's order.", "The formation energy is relative to bcc Na, hcp Tl, tetragonal Pa and trigonal Te.", "Our list of phases has no other structure of this formula, so none was compared.", "Few compounds of Pa have been made, so a missing competing phase is likelier than usual.", "A partly filled 5f shell has several states in r²SCAN, and a calculation can end in one that is up to 0.1 eV per atom above the lowest, with another gap and another ranking of the magnetic orders.", "The moments on protactinium are the spins alone, without the orbital moment, which opposes the spin and is usually as large or larger. The real moments on protactinium, and their order, may be quite different, or they may vanish.", "Protactinium has no stable isotope, so this crystal is radioactive.", "Its gap is called direct or indirect in the zone of the magnetic cell, which is twice as large as the crystal's primitive cell and folds its bands.", "With moments on an open 5f shell, the gap in r²SCAN+rVV10 was typically one to two thirds of HSE06's in our tests, both without spin–orbit coupling, which may narrow them.", "With spin–orbit coupling a gap in r²SCAN+rVV10 is usually too narrow, so it needn't be nearer the real one than the gap without.", "r²SCAN+rVV10 can choose the wrong magnetic order, or give one to a crystal that really has none."], "caution": "Some of these results are doubtful; see the notes after them.", "structure": {"cell": {"a": 19.516, "b": 4.516, "c": 9.263, "beta": 100.79}, "sites": [["Na", "2a", 0, 0, 0], ["Na", "4i", 0.3453, 0, 0.6602], ["Tl", "2c", 0, 0, 0.5], ["Pa", "4i", 0.3368, 0, 0.1672], ["Te", "4i", 0.1711, 0, 0.0747], ["Te", "4i", 0.1765, 0, 0.6108], ["Te", "4i", 0.4901, 0, 0.23]], "relaxed_in": "r²SCAN+rVV10", "before_relaxation": {"source": "a calculated one from the Alexandria database", "space_group": "C2/m", "cell": {"a": 19.678, "b": 4.463, "c": 9.472, "beta": 101.54}, "sites": [["Na", "2a", 0, 0, 0], ["Na", "4i", 0.3453, 0, 0.6579], ["Tl", "2c", 0, 0, 0.5], ["Pa", "4i", 0.334, 0, 0.1616], ["Te", "4i", 0.1714, 0, 0.074], ["Te", "4i", 0.1766, 0, 0.617], ["Te", "4i", 0.4871, 0, 0.229]]}}, "values": {"formation_energy_eV_per_atom": -1.011, "energy_above_hull_meV_per_atom": 46, "cohesive_energy_eV_per_atom": 3.89, "band_gap_eV": 0.69, "gap_is_direct": true, "least_direct_gap_eV": 0.69, "density_g_per_cm3": 6.22, "volume_Å3_per_atom": 33.42, "magnetic_order": "antiferromagnetic", "kind_of_order_is_decided_in_this_method": true, "net_moment_μB_per_formula_unit": 0.0, "formation_energy_with_spin_orbit_eV_per_atom": -0.996, "band_gap_with_spin_orbit_eV": 0.53, "dimensions_of_bonding": 3, "is_polar": false, "nearest_neighbours_Å": {"Pa–Te": 2.94, "Na–Te": 3.13, "Tl–Te": 3.35}, "neighbours": {"Na1": "6 Te (4 at 3.13 and 2 at 3.28 Å) [NaTe₆ octahedron]", "Na2": "6 Te at 3.18 to 3.39 Å [NaTe₆ octahedron, angles 83 to 103°]", "Tl": "6 Te (4 at 3.35 and 2 at 3.41 Å) [TlTe₆ octahedron, angles 82 to 98°]", "Pa": "6 Te at 2.94 to 3.19 Å [PaTe₆ octahedron, angles 84 to 94°]", "Te1": "3 Pa (2 at 3.17 and 1 at 3.19 Å) and 3 Na (1 at 3.28 and 2 at 3.39 Å)", "Te2": "2 Pa at 3.10 Å, 3 Na (1 at 3.24 and 2 at 3.34 Å) and 1 Tl at 3.41 Å", "Te3": "1 Pa at 2.94 Å, 3 Na (2 at 3.13 and 1 at 3.18 Å) and 2 Tl at 3.35 Å"}, "lowest_mixture_of_other_formulas": [{"formula": "Na2PaTe3", "space_group": "C2/m", "share_of_atoms": 0.75, "formation_energy_eV_per_atom": -1.164, "structure_is_from": "Alexandria"}, {"formula": "Tl2PaTe3", "space_group": "C2/m", "share_of_atoms": 0.25, "formation_energy_eV_per_atom": -0.734, "structure_is_from": "Alexandria"}], "energy_above_that_mixture_meV_per_atom": 46}, "notes_on_the_results": {"notes": ["Through its 6 Te, Na1 shares edges with 6 Na, 2 Tl and 4 Pa, and corners with 4 Tl and 2 Pa. Through its 6 Te, Na2 shares edges with 6 Na, 2 Tl and 4 Pa, and corners with 1 Tl and 5 Pa. Through its 6 Te, Tl shares edges with 6 Na, 2 Tl and 4 Pa, and corners with 6 Na. Through its 6 Te, Pa shares edges with 6 Na, 2 Tl and 4 Pa, and corners with 6 Na.", "Spin–orbit coupling changes the gap by at most a third, and on average narrows the direct gaps by under a third of the least one, so the bands are taken not to be inverted by it. Its band edges weren't searched for again with spin–orbit coupling, so its gap with that may be too wide."]}, "run_times": {"relaxation_and_ground_state": ["The learned potential PET-MAD, first guess at the structure, which DFT may not use (12 atoms): 15 s on 4 vCPUs (AMD EPYC).", "r²SCAN+rVV10 single point (12 atoms, 25 k-points, spin-polarised): 30 s on 4 vCPUs (Intel Xeon).", "r²SCAN+rVV10 single point, 13 runs (light settings): from 6 s (12 atoms, 96 k-points) to 2.3 min (24 atoms, 60 k-points, spin-polarised) on 16 vCPUs (Intel Xeon), summing to 10 min.", "r²SCAN+rVV10 relaxation, 4 runs (spin-polarised): from 82 s (12 atoms, 108 k-points, 7 steps) to 2.5 min (24 atoms, 60 k-points, 2 steps) on 16 vCPUs (Intel Xeon), summing to 7.5 min.", "r²SCAN+rVV10 single point (24 atoms, 54 k-points, spin-polarised, light settings): 2.5 min on 16 vCPUs (Intel Xeon).", "r²SCAN+rVV10 single point with band energies, 3 runs (24 atoms, spin-polarised): from 97 s (18 k-points, bands at 13 k-points) to 3.8 min (60 k-points, bands at 14 k-points) on 16 vCPUs (Intel Xeon), summing to 9.1 min.", "r²SCAN+rVV10+SOC single point with band energies (24 atoms, 18 k-points, bands at 13 k-points): 2.1 min on 16 vCPUs (Intel Xeon).", "Together these used 8.5 vCPU-hours."]}}